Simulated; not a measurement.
{"step": "H2O* + Br* → HBr* + OH*", "face": "Mo₅Si₃(110)", "about": "Part of a network of reactions for the thermal atomic layer deposition of Mo5Si3 on itself. The slab was cut from the crystal at rev-vdW-DF2's lattice (a = 9.661, c = 4.905 Å), and is 6.8 Å thick, with its lowest 39% of atoms held and Si outermost. In rev-vdW-DF2 it had the lowest surface energy of 18 endings of 3 low-index faces that aren't polar, each in its smallest cell, at chemical potentials midway between those of the film's equilibria with its two neighbouring solids. In rev-vdW-DF2's tests of this slab with Cl, CO and an adatom, a finer k-mesh than the energies' moved an energy of adsorption by up to 0.01 eV (0.7%), a wider cell (where the site was the same) by 0.010 eV (0.5%), and more held layers by 0.11 eV (5.8%), where the percentages are of those energies' mean size.", "method": "Plane-wave PAW DFT in our DFT code. rev-vdW-DF2 made the structures and vibrations, from starts that learned potentials proposed, and r²SCAN+rVV10, optB88-vdW and RPBE are single points on those structures. optB88-vdW is close kin to rev-vdW-DF2, so their agreement shows little, and RPBE has no dispersion, so it binds large fragments too weakly. A star marks what is adsorbed. Each fragment is alone in its cell on a clean face, where a film that grows is crowded and rough. Energies are electronic, with no zero-point energy unless they say so. The slab is Mo30Si24, with its lowest 21 atoms held, in a cell of 1.01 nm² by 22.5 Å, with a dipole correction. Its k-mesh is 2×2 shifted for structures and 3×3 for energies, which are extrapolated from a Gaussian smearing of 0.2 eV. Each energy had a search for lower electronic states. rev-vdW-DF2's also tested for a magnet, and the other methods have spin only where it found one. Wavenumbers are with the slab held still, so by the reduced mass the stretch of a bond to one of its atoms is too low, by up to about half where that atom is much the lighter. Reactants and products are each at their lowest found, and apart, from runs that aren't among those timed here. Atoms count as bonded within 1.22 times the sum of their covalent radii plus 0.1 Å, and hollows of different stacking aren't told apart.", "search": "The learned potential PET-MAD began 18 scans and 40 guesses with the bonds half made, and refined the lowest, which it also tried at 24 other places. Another learned potential climbed from 32 copies of the lowest tops. DFT tried 3 of the lowest paths, and a lower one may exist. Moves between sites and conformers are taken to be faster than the step. One calculator jumped between all these structures, which is the likely cause of any warning on its trajectory's energy.", "known_errors": ["Against 15 barriers of small molecules on Ru, Rh, Ir and NiAl, derived from measurements (three are those of functionals that match molecular beams, one of them RPBE), the mean absolute error was 0.41 eV (46% of the mean size) in rev-vdW-DF2, 0.50 (55%) in r²SCAN+rVV10, 0.35 (39%) in optB88-vdW and 0.16 (18%) in RPBE. On average rev-vdW-DF2 put the 7 from the gas 0.56 eV (77%) too low, the 5 splittings on the surface 0.29 eV (31%) too low and the 3 recombinations 0.28 eV (22%) too high. In rev-vdW-DF2, 29 differences between them of over 0.2 eV (0.87 on average) were 58% off, and 86% had the right sign. So rev-vdW-DF2 missed our pass mark (0.2 eV and 25%, with differences under 50% off and 85% right in sign). RPBE met it. Trends between faces are barely tested. No measured case had a halogen, a precursor or a large ligand, or was on Mo or a silicide.", "A random 162 steps were searched again on PET-MAD alone, about three times as hard and from another seed. In rev-vdW-DF2 its top was over 0.1 eV lower (about 14% of a typical barrier) in 24, and that much higher in 11. Only 10 of the lower ones were converged saddles that lead to the products, and those were at most 0.5 eV lower.", "As a test of the program alone, VASP made r²SCAN+rVV10 single points on the same structures for 1099 steps of smaller fragments without spin. Its barriers differed from our DFT code's by a mean 0.004 eV (0.6% of their mean size), and by at most 0.03."], "outcome": "On the lowest proposed path DFT couldn't converge this step's saddle, so the barrier is only an estimate, which may be too high or too low. The top is no stationary point: DFT relaxed it with its reacting coordinates held where PET-MAD's path was highest, and with springs on any other bond within the adsorbate that was about to part. ", "reaction_energy_eV": {"rev-vdW-DF2": 0.94, "r²SCAN+rVV10": 1.03, "optB88-vdW": 0.89, "RPBE": 0.85, "range": "0.18 eV, 19% of their mean size (0.14 eV without RPBE)", "signs": "agree"}, "in_rev-vdW-DF2": {"apart": {"H2O*": "O to 1 Mo", "Br*": "Br to 2 Mo", "HBr*": "no bond to the slab", "OH*": "O to 2 Mo"}, "at_the_top": {"bonds_to_the_slab_Å": {"O1–Mo(s)": [2.12, 2.12]}, "own_bonds_Å": {"O1–H2": 0.97, "H3–Br4": 1.44}, "bader_charge_e": -0.6, "bader_charges_e": {"O1": -1.12, "H2": 0.56, "H3": 0.13, "Br4": -0.16}, "work_function_eV": {"clean": 4.92, "with_it": 4.93}, "d_band_centre_of_the_bonded_atoms_when_clean_eV": -0.32, "largest_move_of_a_slab_atom_Å": 0.16, "wavenumbers_cm-1": "247i 7 22 42 171 179 305 459 658 742 2387 3613", "structure_Å": "O1 0.00 0.00 0.78; H2 -0.57 0.52 1.38; H3 1.42 -1.95 1.68; Br4 1.16 -2.51 2.98; Mo(s) 0.83 1.03 -0.88; Mo(s) -0.97 -0.90 -0.88"}}, "run_times": ["a search for a fragment's poses with the learned potential PET-MAD (57 atoms): 101 s on 16 vCPUs (Intel Xeon).", "a search for a step's saddles with the learned potential PET-MAD (58 atoms): 1,059 s on 16 vCPUs (Intel Xeon).", "rev-vdW-DF2 search for a saddle and its ends in our DFT code, with the learned potential PET-MAD choosing the steps, 2 runs (58 atoms): 370 to 2,199 s each on 16 vCPUs (Intel Xeon).", "rev-vdW-DF2 relaxation of a slab in our DFT code (54 atoms): 20 s on 16 vCPUs (AMD EPYC).", "rev-vdW-DF2 single point on a slab in our DFT code, with a search for lower electronic states, 3 runs (54 to 58 atoms): 14 to 313 s each on 16 vCPUs (AMD EPYC, Intel Xeon).", "r²SCAN+rVV10 single point on a slab in our DFT code, with a search for lower electronic states, 2 runs (54 to 58 atoms): 91 to 105 s each on 16 vCPUs (AMD EPYC, Intel Xeon).", "optB88-vdW single point on a slab in our DFT code, with a search for lower electronic states, 2 runs (54 to 58 atoms): 19 to 26 s each on 16 vCPUs (AMD EPYC).", "RPBE single point on a slab in our DFT code, with a search for lower electronic states, 2 runs (54 to 58 atoms): 16 to 25 s each on 16 vCPUs (AMD EPYC).", "searches for saddles and their ends with a learned potential, and not DFT (58 atoms): 25 s on one shared H100.", "rev-vdW-DF2 force constants of an adsorbate by finite differences in our DFT code (58 atoms): 409 s on 16 vCPUs (Intel Xeon)."]}